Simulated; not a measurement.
{"formula": "Cs2AsBr5", "space_group": "I4mm", "property": "band gap", "method": {"name": "HSE06, without phonons or spin–orbit coupling, but for the values that name the coupling", "program": "dft", "known_error": "In our tests on 150 semiconductors to which it gave 1 to 4 eV, HSE06 missed the measured gap by 0.3 eV on average, and was up to about 1 eV too narrow in ionic ones."}, "notes": ["Coordinates of k are in the reciprocal axes of the conventional cell."], "values": {"band_gap_eV": 3.34, "gap_type": "indirect", "valence_top_at": "zone-boundary point k = (0.5, 0.5, 0.5)", "conduction_bottom_at": "zone-boundary point k = (0.5, 0, 0.5)", "least_direct_gap_eV": 3.59, "least_direct_gap_at": "zone-boundary point k = (0.5, 0, 0.5)", "band_gap_with_spin_orbit_eV": 3.31}, "structure": {"cell": {"a": 7.91, "c": 9.747}, "sites": [["Cs", "4b", 0, 0.5, 0], ["As", "2a", 0, 0, 0.2353], ["Br", "2a", 0, 0, 0.9925], ["Br", "8c", 0.2376, 0.2376, 0.25]], "relaxed_in": "r²SCAN+rVV10", "starting_structure": "a calculated one from the Open Quantum Materials Database"}, "ground_state": {"method": "r²SCAN+rVV10", "program": "dft", "energy_above_hull_meV_per_atom": 39, "band_gap_eV": 2.75, "magnetic_order": "none"}, "notes_on_the_results": {"notes": ["The gap with spin–orbit coupling is HSE06's, less the 0.03 eV that the coupling takes from the gap in r²SCAN on this structure."]}, "run_times": {"this_property": ["HSE06 single point with band energies (8 atoms, 3×3×3 k-mesh, bands at 4 k-points): 16 s on 16 vCPUs (AMD EPYC).", "r²SCAN single point, 2 runs (8 atoms): 9 s (3×3×3 k-mesh) and 12 s (5×5×5 k-mesh) on 4 vCPUs (AMD EPYC).", "r²SCAN single point with band energies, 2 runs (8 atoms, 3×3×3 k-mesh): 13 s (bands at 39 k-points) and 13 s (bands at 28 k-points) on 4 vCPUs (AMD EPYC).", "r²SCAN+SOC single point with band energies (8 atoms, 3×3×3 k-mesh, with a search for the band edges over many further k-points): 23 s on 16 vCPUs (AMD EPYC).", "Together these used 14 vCPU-minutes.", "Of these, the runs added for a study of the band edges with spin–orbit coupling (methods run: r²SCAN, r²SCAN+SOC) used 9.3 vCPU-minutes.", "A calculation may also rest on runs that weren't added for it."]}}